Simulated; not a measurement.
{"material": "amorphous B₁O₁.₂₉N₀.₁₄ on 4H-SiC", "family": "amorphous insulators on GaN and silicon carbide", "design": {"channel": "4H-SiC", "host": "B", "guest": null, "share": 0.3, "nitrogen": 0.1}, "what": "one periodic stack of amorphous B₁O₁.₂₉N₀.₁₄ and 4H-SiC(0001), with two interfaces", "formula": "B52C120H24N8O78Si120", "method": "Quenched from the melt with the learned potential PET-MAD, and partly relaxed in r²SCAN with the channel's inner planes held. The barriers use this stack's line-up, HSE06 edges for the channel, and dielectric-dependent PBE0 edges for the vibrating glass. The channel is two mirrored halves, whose backs are capped with hydrogen and face each other across a gap.", "check_against_measurements": {"summary": "Barriers for holes were compared with 18 photoemission values from three groups, mostly of simple oxides on GaN. A change of insulator within one group's values was 0.63 eV off, against 1.03 eV for predicting no change, but among the metal oxides alone it was hardly better than predicting no change. Barriers for electrons failed the same check (1.6 eV off, no better than no change), and oxynitrides, the interface's own dipole and the other properties are unchecked.", "properties": {"barrier for holes": {"bar": "missed, with an error in a change of 0.63 eV, where 0.5 was allowed and predicting no change gives 1.03", "least_change_taken_as_resolved": "0.65 eV"}}, "failed": {"barrier for electrons": "an error in a change of 1.63 eV, against a bar of 0.50 and 1.60 for predicting no change"}}, "known_limit": "Against 12 measured cases on GaN and SiC, ten of this method's conduction edges were within about 0.8 eV, as often high as low. MgO's was about 3 eV too low, and that of an oxide of Al and Ti 1.5 eV too high. So a change in the barrier for electrons between insulators was no better than predicting none.", "caveats": ["By our own rule, a cell is partly crystallised if its cations' strongest Bragg peak is over half a perfect crystal's. Glassy ones have 0.15 to 0.4 of it, and some lie between.", "The hybrid's gaps of these glasses can miss those of real films by about 2 eV either way. Silica's is 9.9 eV against a measured 8.9 (Afanas'ev and Stesmans, 2000), and MgO's barriers on GaN are 2.3 eV for holes and 0.1 for electrons, against a measured 1.2 and 2.8 (Supardan and colleagues, 2019)."], "quench_ps": 13.8, "partly_crystallised": false, "strongest_bragg_peak_of_the_cations": 0.184, "barriers_ev": {"electrons": 3.674, "holes": 2.512}, "r2scan_gap_at_one_k_point_ev": 2.997, "largest_force_left_ev_angstrom": 0.265, "structure_from_learned_potential": {"lattice_angstrom": [[9.228, 5.328, 0.0], [-9.228, 5.328, 0.0], [0.0, 0.0, 46.844]], "sites_fractional": [["Si", 0.9979, 0.5065, 0.5847], ["Si", 0.1741, 0.8402, 0.5853], ["Si", 0.0023, 0.0068, 0.5853], ["Si", 0.1603, 0.3277, 0.5846], ["Si", 0.3328, 0.6633, 0.5836], ["Si", 0.3366, 0.1723, 0.5857], ["Si", 0.4931, 0.5025, 0.5859], ["Si", 0.6626, 0.8396, 0.5854], ["Si", 0.4951, 0.9935, 0.5828], ["Si", 0.6675, 0.3319, 0.584], ["Si", 0.8337, 0.6663, 0.5843], ["Si", 0.8281, 0.1715, 0.585], ["C", 0.1677, 0.6702, 0.572], ["C", 0.3347, 0.0055, 0.571], ["C", 0.169, 0.1676, 0.571], ["C", 0.327, 0.4951, 0.5707], ["C", 0.4972, 0.8298, 0.5697], ["C", 0.5023, 0.3389, 0.5728], ["C", 0.6655, 0.6704, 0.5737], ["C", 0.8332, 0.0047, 0.5726], ["C", 0.662, 0.1639, 0.5705], ["C", 0.8311, 0.5, 0.5703], ["C", 0.0022, 0.837, 0.5731], ["C", 0.9974, 0.3369, 0.5724], ["Si", 0.1669, 0.6674, 0.5314], ["Si", 0.3334, 0.0013, 0.531], ["Si", 0.1675, 0.1667, 0.5311], ["Si", 0.332, 0.4986, 0.5309], ["Si", 0.4996, 0.8325, 0.5304], ["Si", 0.5002, 0.3345, 0.5317], ["Si", 0.6661, 0.6673, 0.532], ["Si", 0.8332, 0.001, 0.5317], ["Si", 0.666, 0.166, 0.5307], ["Si", 0.8328, 0.4997, 0.5307], ["Si", 0.0009, 0.8344, 0.5318], ["Si", 0.9995, 0.3341, 0.5315], ["C", 0.1667, 0.5, 0.5179], ["C", 0.3333, 0.8333, 0.5179], ["C", 0.1667, 1.0, 0.5179], ["C", 0.3333, 0.3333, 0.5179], ["C", 0.5, 0.6667, 0.5179], ["C", 0.5, 0.1667, 0.5179], ["C", 0.6667, 0.5, 0.5179], ["C", 0.8333, 0.8333, 0.5179], ["C", 0.6667, 1.0, 0.5179], ["C", 0.8333, 0.3333, 0.5179], ["C", 0.0, 0.6667, 0.5179], ["C", 0.0, 0.1667, 0.5179], ["Si", 0.1667, 0.5, 0.4775], ["Si", 0.3333, 0.8333, 0.4775], ["Si", 0.1667, 1.0, 0.4775], ["Si", 0.3333, 0.3333, 0.4775], ["Si", 0.5, 0.6667, 0.4775], ["Si", 0.5, 0.1667, 0.4775], ["Si", 0.6667, 0.5, 0.4775], ["Si", 0.8333, 0.8333, 0.4775], ["Si", 0.6667, 1.0, 0.4775], ["Si", 0.8333, 0.3333, 0.4775], ["Si", 0.0, 0.6667, 0.4775], ["Si", 0.0, 0.1667, 0.4775], ["C", 0.1667, 0.6667, 0.464], ["C", 0.3333, 0.0, 0.464], ["C", 0.1667, 0.1667, 0.464], ["C", 0.3333, 0.5, 0.464], ["C", 0.5, 0.8333, 0.464], ["C", 0.5, 0.3333, 0.464], ["C", 0.6667, 0.6667, 0.464], ["C", 0.8333, 0.0, 0.464], ["C", 0.6667, 0.1667, 0.464], ["C", 0.8333, 0.5, 0.464], ["C", 0.0, 0.8333, 0.464], ["C", 0.0, 0.3333, 0.464], ["Si", 0.1667, 0.6667, 0.4237], ["Si", 0.3333, 0.0, 0.4237], ["Si", 0.1667, 0.1667, 0.4237], ["Si", 0.3333, 0.5, 0.4237], ["Si", 0.5, 0.8333, 0.4237], ["Si", 0.5, 0.3333, 0.4237], ["Si", 0.6667, 0.6667, 0.4237], ["Si", 0.8333, 0.0, 0.4237], ["Si", 0.6667, 0.1667, 0.4237], ["Si", 0.8333, 0.5, 0.4237], ["Si", 0.0, 0.8333, 0.4237], ["Si", 0.0, 0.3333, 0.4237], ["C", 1.0, 0.5, 0.4104], ["C", 0.1667, 0.8333, 0.4104], ["C", 0.0, 0.0, 0.4104], ["C", 0.1667, 0.3333, 0.4104], ["C", 0.3333, 0.6667, 0.4104], ["C", 0.3333, 0.1667, 0.4104], ["C", 0.5, 0.5, 0.4104], ["C", 0.6667, 0.8333, 0.4104], ["C", 0.5, 1.0, 0.4104], ["C", 0.6667, 0.3333, 0.4104], ["C", 0.8333, 0.6667, 0.4104], ["C", 0.8333, 0.1667, 0.4104], ["Si", 1.0, 0.5, 0.37], ["Si", 0.1667, 0.8333, 0.37], ["Si", 0.0, 0.0, 0.37], ["Si", 0.1667, 0.3333, 0.37], ["Si", 0.3333, 0.6667, 0.37], ["Si", 0.3333, 0.1667, 0.37], ["Si", 0.5, 0.5, 0.37], ["Si", 0.6667, 0.8333, 0.37], ["Si", 0.5, 1.0, 0.37], ["Si", 0.6667, 0.3333, 0.37], ["Si", 0.8333, 0.6667, 0.37], ["Si", 0.8333, 0.1667, 0.37], ["C", 0.1667, 0.6667, 0.3565], ["C", 0.3333, 0.0, 0.3565], ["C", 0.1667, 0.1667, 0.3565], ["C", 0.3333, 0.5, 0.3565], ["C", 0.5, 0.8333, 0.3565], ["C", 0.5, 0.3333, 0.3565], ["C", 0.6667, 0.6667, 0.3565], ["C", 0.8333, 0.0, 0.3565], ["C", 0.6667, 0.1667, 0.3565], ["C", 0.8333, 0.5, 0.3565], ["C", 0.0, 0.8333, 0.3565], ["C", 0.0, 0.3333, 0.3565], ["H", 0.1667, 0.6667, 0.3337], ["H", 0.3333, 0.0, 0.3337], ["H", 0.1667, 0.1667, 0.3337], ["H", 0.3333, 0.5, 0.3337], ["H", 0.5, 0.8333, 0.3337], ["H", 0.5, 0.3333, 0.3337], ["H", 0.6667, 0.6667, 0.3337], ["H", 0.8333, 0.0, 0.3337], ["H", 0.6667, 0.1667, 0.3337], ["H", 0.8333, 0.5, 0.3337], ["H", 0.0, 0.8333, 0.3337], ["H", 0.0, 0.3333, 0.3337], ["Si", 0.0046, 0.5046, 0.0002], ["Si", 0.1591, 0.8319, 0.0004], ["Si", 0.9972, 0.9931, 0.9985], ["Si", 0.1677, 0.3329, 0.0014], ["Si", 0.3269, 0.6655, 0.001], ["Si", 0.3287, 0.173, 0.9991], ["Si", 0.503, 0.5045, 0.0012], ["Si", 0.6619, 0.8338, 0.9997], ["Si", 0.4968, 0.9982, 0.0011], ["Si", 0.6655, 0.3306, 0.0003], ["Si", 0.8239, 0.663, 0.0002], ["Si", 0.8304, 0.173, 0.9992], ["C", 0.1649, 0.6703, 0.0146], ["C", 0.3299, 0.0028, 0.0112], ["C", 0.1614, 0.163, 0.0138], ["C", 0.3334, 0.5011, 0.0136], ["C", 0.4947, 0.8318, 0.0142], ["C", 0.4994, 0.3337, 0.0128], ["C", 0.6653, 0.6706, 0.0147], ["C", 0.8334, 0.0035, 0.0111], ["C", 0.663, 0.1646, 0.0141], ["C", 0.8328, 0.4992, 0.0125], ["C", 0.9933, 0.829, 0.0136], ["C", 0.0001, 0.3352, 0.013], ["Si", 0.1662, 0.6675, 0.0543], ["Si", 0.3328, 0.0008, 0.0532], ["Si", 0.1654, 0.1654, 0.0538], ["Si", 0.3337, 0.5005, 0.054], ["Si", 0.4991, 0.8328, 0.0541], ["Si", 0.4998, 0.333, 0.0536], ["Si", 0.6666, 0.6679, 0.0542], ["Si", 0.8339, 0.001, 0.0528], ["Si", 0.6661, 0.166, 0.0541], ["Si", 0.8335, 0.5001, 0.0535], ["Si", 0.9984, 0.8324, 0.0538], ["Si", 0.9998, 0.3334, 0.0537], ["C", 0.1667, 0.5, 0.0671], ["C", 0.3333, 0.8333, 0.0671], ["C", 0.1667, 1.0, 0.0671], ["C", 0.3333, 0.3333, 0.0671], ["C", 0.5, 0.6667, 0.0671], ["C", 0.5, 0.1667, 0.0671], ["C", 0.6667, 0.5, 0.0671], ["C", 0.8333, 0.8333, 0.0671], ["C", 0.6667, 1.0, 0.0671], ["C", 0.8333, 0.3333, 0.0671], ["C", 0.0, 0.6667, 0.0671], ["C", 0.0, 0.1667, 0.0671], ["Si", 0.1667, 0.5, 0.1075], ["Si", 0.3333, 0.8333, 0.1075], ["Si", 0.1667, 1.0, 0.1075], ["Si", 0.3333, 0.3333, 0.1075], ["Si", 0.5, 0.6667, 0.1075], ["Si", 0.5, 0.1667, 0.1075], ["Si", 0.6667, 0.5, 0.1075], ["Si", 0.8333, 0.8333, 0.1075], ["Si", 0.6667, 1.0, 0.1075], ["Si", 0.8333, 0.3333, 0.1075], ["Si", 0.0, 0.6667, 0.1075], ["Si", 0.0, 0.1667, 0.1075], ["C", 0.1667, 0.6667, 0.121], ["C", 0.3333, 0.0, 0.121], ["C", 0.1667, 0.1667, 0.121], ["C", 0.3333, 0.5, 0.121], ["C", 0.5, 0.8333, 0.121], ["C", 0.5, 0.3333, 0.121], ["C", 0.6667, 0.6667, 0.121], ["C", 0.8333, 0.0, 0.121], ["C", 0.6667, 0.1667, 0.121], ["C", 0.8333, 0.5, 0.121], ["C", 0.0, 0.8333, 0.121], ["C", 0.0, 0.3333, 0.121], ["Si", 0.1667, 0.6667, 0.1613], ["Si", 0.3333, 0.0, 0.1613], ["Si", 0.1667, 0.1667, 0.1613], ["Si", 0.3333, 0.5, 0.1613], ["Si", 0.5, 0.8333, 0.1613], ["Si", 0.5, 0.3333, 0.1613], ["Si", 0.6667, 0.6667, 0.1613], ["Si", 0.8333, 0.0, 0.1613], ["Si", 0.6667, 0.1667, 0.1613], ["Si", 0.8333, 0.5, 0.1613], ["Si", 0.0, 0.8333, 0.1613], ["Si", 0.0, 0.3333, 0.1613], ["C", 1.0, 0.5, 0.1746], ["C", 0.1667, 0.8333, 0.1746], ["C", 0.0, 0.0, 0.1746], ["C", 0.1667, 0.3333, 0.1746], ["C", 0.3333, 0.6667, 0.1746], ["C", 0.3333, 0.1667, 0.1746], ["C", 0.5, 0.5, 0.1746], ["C", 0.6667, 0.8333, 0.1746], ["C", 0.5, 1.0, 0.1746], ["C", 0.6667, 0.3333, 0.1746], ["C", 0.8333, 0.6667, 0.1746], ["C", 0.8333, 0.1667, 0.1746], ["Si", 1.0, 0.5, 0.215], ["Si", 0.1667, 0.8333, 0.215], ["Si", 0.0, 0.0, 0.215], ["Si", 0.1667, 0.3333, 0.215], ["Si", 0.3333, 0.6667, 0.215], ["Si", 0.3333, 0.1667, 0.215], ["Si", 0.5, 0.5, 0.215], ["Si", 0.6667, 0.8333, 0.215], ["Si", 0.5, 1.0, 0.215], ["Si", 0.6667, 0.3333, 0.215], ["Si", 0.8333, 0.6667, 0.215], ["Si", 0.8333, 0.1667, 0.215], ["C", 0.1667, 0.6667, 0.2285], ["C", 0.3333, 0.0, 0.2285], ["C", 0.1667, 0.1667, 0.2285], ["C", 0.3333, 0.5, 0.2285], ["C", 0.5, 0.8333, 0.2285], ["C", 0.5, 0.3333, 0.2285], ["C", 0.6667, 0.6667, 0.2285], ["C", 0.8333, 0.0, 0.2285], ["C", 0.6667, 0.1667, 0.2285], ["C", 0.8333, 0.5, 0.2285], ["C", 0.0, 0.8333, 0.2285], ["C", 0.0, 0.3333, 0.2285], ["H", 0.1667, 0.6667, 0.2513], ["H", 0.3333, 0.0, 0.2513], ["H", 0.1667, 0.1667, 0.2513], ["H", 0.3333, 0.5, 0.2513], ["H", 0.5, 0.8333, 0.2513], ["H", 0.5, 0.3333, 0.2513], ["H", 0.6667, 0.6667, 0.2513], ["H", 0.8333, 0.0, 0.2513], ["H", 0.6667, 0.1667, 0.2513], ["H", 0.8333, 0.5, 0.2513], ["H", 0.0, 0.8333, 0.2513], ["H", 0.0, 0.3333, 0.2513], ["N", 0.0393, 0.8229, 0.8645], ["O", 0.4326, 0.8605, 0.7746], ["B", 0.2148, 0.2331, 0.953], ["O", 0.0831, 0.7195, 0.7128], ["B", 0.9941, 0.8099, 0.8952], ["B", 0.0072, 0.6018, 0.7955], ["O", 0.0691, 0.8671, 0.9198], ["O", 0.3463, 0.1867, 0.6207], ["O", 0.9399, 0.2393, 0.8532], ["O", 0.3031, 0.4511, 0.8855], ["B", 0.3231, 0.6205, 0.6767], ["B", 0.6954, 0.6506, 0.8988], ["B", 0.7194, 0.8545, 0.7424], ["O", 0.6949, 0.2165, 0.6619], ["O", 0.528, 0.5168, 0.9668], ["B", 0.7706, 0.5655, 0.8122], ["O", 0.211, 0.5299, 0.8476], ["B", 0.281, 0.7228, 0.9074], ["B", 0.504, 0.3805, 0.8155], ["B", 0.3477, 0.9758, 0.897], ["N", 0.6395, 0.4429, 0.8007], ["B", 0.2828, 0.263, 0.785], ["O", 0.5957, 0.6093, 0.877], ["B", 0.94, 0.6222, 0.7112], ["B", 0.4482, 0.9899, 0.7182], ["B", 0.8738, 0.0411, 0.8948], ["O", 0.543, 0.4686, 0.7561], ["B", 0.5727, 0.3825, 0.6807], ["N", 0.4787, 0.9635, 0.6191], ["O", 0.1285, 0.1682, 0.9294], ["O", 0.4572, 0.7224, 0.6859], ["O", 0.8745, 0.4787, 0.7188], ["B", 0.0679, 0.88, 0.9495], ["B", 0.6569, 0.6003, 0.9525], ["O", 0.0341, 0.5189, 0.9655], ["O", 0.0938, 0.3266, 0.6997], ["O", 0.2024, 0.2634, 0.7666], ["O", 0.6772, 0.7281, 0.7575], ["B", 0.8185, 0.1944, 0.8698], ["O", 0.6145, 0.9666, 0.6614], ["O", 0.7506, 0.2738, 0.8717], ["O", 0.2978, 0.6569, 0.9663], ["O", 0.8428, 0.6664, 0.7016], ["B", 0.5698, 0.599, 0.7461], ["O", 0.0662, 0.5991, 0.77], ["O", 0.9835, 0.0667, 0.8764], ["B", 0.3479, 0.7403, 0.7905], ["B", 0.7954, 0.5945, 0.6763], ["B", 0.035, 0.1887, 0.6895], ["O", 0.211, 0.8634, 0.6201], ["B", 0.4566, 0.2401, 0.8959], ["B", 0.2818, 0.325, 0.8734], ["O", 0.2927, 0.6084, 0.7766], ["O", 0.7916, 0.6497, 0.9654], ["B", 0.0723, 0.1677, 0.6343], ["B", 0.1666, 0.5986, 0.9519], ["O", 0.5671, 0.0752, 0.7018], ["B", 0.5751, 0.9107, 0.9601], ["O", 0.3391, 0.6449, 0.6182], ["B", 0.4177, 0.9805, 0.771], ["O", 0.0644, 0.161, 0.6628], ["O", 0.3195, 0.5151, 0.6594], ["N", 0.3683, 0.2495, 0.8058], ["B", 0.5318, 0.7231, 0.7088], ["O", 0.6792, 0.3181, 0.619], ["O", 0.8772, 0.9945, 0.9216], ["O", 0.4999, 0.451, 0.8396], ["O", 0.3736, 0.0284, 0.7937], ["O", 0.5098, 0.9857, 0.9648], ["B", 0.7025, 0.2975, 0.8973], ["O", 0.6532, 0.5168, 0.6684], ["O", 0.446, 0.0441, 0.7449], ["O", 0.4248, 0.111, 0.9086], ["O", 0.1838, 0.3284, 0.9666], ["O", 0.1384, 0.2982, 0.6193], ["O", 0.6016, 0.3429, 0.8955], ["O", 0.4492, 0.2803, 0.6674], ["O", 0.6465, 0.8507, 0.718], ["O", 0.6756, 0.3197, 0.9653], ["B", 0.374, 0.552, 0.6327], ["O", 0.3614, 0.0346, 0.6552], ["O", 0.8918, 0.6227, 0.7955], ["B", 0.9082, 0.0989, 0.7335], ["O", 0.8999, 0.5805, 0.6613], ["O", 0.7618, 0.279, 0.9216], ["O", 0.2038, 0.0058, 0.8282], ["N", 0.7684, 0.6252, 0.8401], ["O", 0.4898, 0.5965, 0.7233], ["O", 0.6396, 0.6207, 0.9251], ["O", 0.8086, 0.1856, 0.62], ["B", 0.6217, 0.5632, 0.8521], ["B", 0.18, 0.929, 0.8532], ["B", 0.1648, 0.5574, 0.7621], ["O", 0.8289, 0.9842, 0.7514], ["B", 0.3462, 0.9488, 0.632], ["O", 0.8182, 0.2004, 0.9645], ["O", 0.8475, 0.6528, 0.6187], ["O", 0.2076, 0.6371, 0.6834], ["B", 0.2836, 0.5542, 0.8727], ["N", 0.8419, 0.7152, 0.8902], ["O", 0.0136, 0.0363, 0.6198], ["B", 0.3169, 0.091, 0.8102], ["O", 0.3511, 0.2571, 0.884], ["O", 0.2993, 0.9618, 0.8695], ["O", 0.6151, 0.3558, 0.7068], ["O", 0.1757, 0.2595, 0.8527], ["B", 0.5819, 0.9303, 0.6336], ["O", 0.1693, 0.6161, 0.9232], ["O", 0.4615, 0.5057, 0.6203], ["B", 0.2102, 0.7398, 0.7017], ["B", 0.3885, 0.1722, 0.6481], ["B", 0.0609, 0.3483, 0.727], ["B", 0.7277, 0.4019, 0.7254], ["B", 0.8818, 0.7198, 0.8601], ["O", 0.3093, 0.1924, 0.9641], ["O", 0.7699, 0.0738, 0.8871], ["O", 0.1383, 0.8256, 0.9652], ["B", 0.9114, 0.5853, 0.6326], ["O", 0.9851, 0.526, 0.6193], ["O", 0.6466, 0.863, 0.6197], ["O", 0.3105, 0.7423, 0.8182], ["O", 0.1446, 0.4819, 0.738], ["O", 0.7016, 0.3755, 0.7543], ["B", 0.7298, 0.2396, 0.6336], ["O", 0.056, 0.5778, 0.8209], ["O", 0.9502, 0.2371, 0.742], ["B", 0.1937, 0.6167, 0.829], ["O", 0.3352, 0.8624, 0.709], ["N", 0.0081, 0.965, 0.9619], ["O", 0.9468, 0.0739, 0.7068], ["O", 0.336, 0.688, 0.8849], ["B", 0.7511, 0.2669, 0.9505], ["B", 0.0013, 0.0458, 0.9368], ["B", 0.6206, 0.0822, 0.6752], ["O", 0.3338, 0.8651, 0.9137], ["B", 0.0337, 0.1885, 0.8594], ["B", 0.6293, 0.4259, 0.7696], ["N", 0.6426, 0.8385, 0.9634]]}, "structure_after_r2scan": {"lattice_angstrom": [[9.228, 5.328, 0.0], [-9.228, 5.328, 0.0], [0.0, 0.0, 46.844]], "sites_fractional": [["Si", 0.9989, 0.5046, 0.5846], ["Si", 0.174, 0.8378, 0.5852], ["Si", 0.0024, 0.0041, 0.5846], ["Si", 0.1626, 0.3263, 0.5851], ["Si", 0.3328, 0.6608, 0.584], ["Si", 0.3382, 0.1706, 0.5862], ["Si", 0.4963, 0.5029, 0.586], ["Si", 0.6635, 0.8375, 0.5848], ["Si", 0.4952, 0.991, 0.5827], ["Si", 0.6687, 0.3297, 0.5846], ["Si", 0.8347, 0.6644, 0.5845], ["Si", 0.8292, 0.1686, 0.585], ["C", 0.1686, 0.6682, 0.572], ["C", 0.335, 0.004, 0.5711], ["C", 0.1705, 0.1663, 0.5711], ["C", 0.3285, 0.4936, 0.571], ["C", 0.4971, 0.8274, 0.5696], ["C", 0.5035, 0.3376, 0.5733], ["C", 0.6675, 0.6694, 0.5734], ["C", 0.8336, 0.0025, 0.5722], ["C", 0.6627, 0.1622, 0.5706], ["C", 0.8314, 0.4978, 0.5705], ["C", 0.0024, 0.8347, 0.5729], ["C", 0.9989, 0.335, 0.5728], ["Si", 0.1672, 0.6671, 0.5314], ["Si", 0.3334, 0.0011, 0.5311], ["Si", 0.1681, 0.1667, 0.5312], ["Si", 0.3321, 0.4982, 0.5312], ["Si", 0.4994, 0.8319, 0.5304], ["Si", 0.5005, 0.3342, 0.5319], ["Si", 0.6666, 0.6671, 0.5319], ["Si", 0.8331, 0.0005, 0.5315], ["Si", 0.6659, 0.1657, 0.5309], ["Si", 0.8326, 0.4991, 0.5309], ["Si", 0.0009, 0.8339, 0.5317], ["Si", 0.9998, 0.3338, 0.5317], ["C", 0.1667, 0.5, 0.5179], ["C", 0.3333, 0.8333, 0.5179], ["C", 0.1667, 1.0, 0.5179], ["C", 0.3333, 0.3333, 0.5179], ["C", 0.5, 0.6667, 0.5179], ["C", 0.5, 0.1667, 0.5179], ["C", 0.6667, 0.5, 0.5179], ["C", 0.8333, 0.8333, 0.5179], ["C", 0.6667, 1.0, 0.5179], ["C", 0.8333, 0.3333, 0.5179], ["C", 0.0, 0.6667, 0.5179], ["C", 0.0, 0.1667, 0.5179], ["Si", 0.1667, 0.5, 0.4775], ["Si", 0.3333, 0.8333, 0.4775], ["Si", 0.1667, 1.0, 0.4775], ["Si", 0.3333, 0.3333, 0.4775], ["Si", 0.5, 0.6667, 0.4775], ["Si", 0.5, 0.1667, 0.4775], ["Si", 0.6667, 0.5, 0.4775], ["Si", 0.8333, 0.8333, 0.4775], ["Si", 0.6667, 1.0, 0.4775], ["Si", 0.8333, 0.3333, 0.4775], ["Si", 0.0, 0.6667, 0.4775], ["Si", 0.0, 0.1667, 0.4775], ["C", 0.1667, 0.6667, 0.464], ["C", 0.3333, 0.0, 0.464], ["C", 0.1667, 0.1667, 0.464], ["C", 0.3333, 0.5, 0.464], ["C", 0.5, 0.8333, 0.464], ["C", 0.5, 0.3333, 0.464], ["C", 0.6667, 0.6667, 0.464], ["C", 0.8333, 0.0, 0.464], ["C", 0.6667, 0.1667, 0.464], ["C", 0.8333, 0.5, 0.464], ["C", 0.0, 0.8333, 0.464], ["C", 0.0, 0.3333, 0.464], ["Si", 0.1667, 0.6667, 0.4237], ["Si", 0.3333, 0.0, 0.4237], ["Si", 0.1667, 0.1667, 0.4237], ["Si", 0.3333, 0.5, 0.4237], ["Si", 0.5, 0.8333, 0.4237], ["Si", 0.5, 0.3333, 0.4237], ["Si", 0.6667, 0.6667, 0.4237], ["Si", 0.8333, 0.0, 0.4237], ["Si", 0.6667, 0.1667, 0.4237], ["Si", 0.8333, 0.5, 0.4237], ["Si", 0.0, 0.8333, 0.4237], ["Si", 0.0, 0.3333, 0.4237], ["C", 1.0, 0.5, 0.4104], ["C", 0.1667, 0.8333, 0.4104], ["C", 0.0, 0.0, 0.4104], ["C", 0.1667, 0.3333, 0.4104], ["C", 0.3333, 0.6667, 0.4104], ["C", 0.3333, 0.1667, 0.4104], ["C", 0.5, 0.5, 0.4104], ["C", 0.6667, 0.8333, 0.4104], ["C", 0.5, 1.0, 0.4104], ["C", 0.6667, 0.3333, 0.4104], ["C", 0.8333, 0.6667, 0.4104], ["C", 0.8333, 0.1667, 0.4104], ["Si", 1.0, 0.5, 0.37], ["Si", 0.1667, 0.8333, 0.37], ["Si", 0.0, 0.0, 0.37], ["Si", 0.1667, 0.3333, 0.37], ["Si", 0.3333, 0.6667, 0.37], ["Si", 0.3333, 0.1667, 0.37], ["Si", 0.5, 0.5, 0.37], ["Si", 0.6667, 0.8333, 0.37], ["Si", 0.5, 1.0, 0.37], ["Si", 0.6667, 0.3333, 0.37], ["Si", 0.8333, 0.6667, 0.37], ["Si", 0.8333, 0.1667, 0.37], ["C", 0.1667, 0.6667, 0.3565], ["C", 0.3333, 0.0, 0.3565], ["C", 0.1667, 0.1667, 0.3565], ["C", 0.3333, 0.5, 0.3565], ["C", 0.5, 0.8333, 0.3565], ["C", 0.5, 0.3333, 0.3565], ["C", 0.6667, 0.6667, 0.3565], ["C", 0.8333, 0.0, 0.3565], ["C", 0.6667, 0.1667, 0.3565], ["C", 0.8333, 0.5, 0.3565], ["C", 0.0, 0.8333, 0.3565], ["C", 0.0, 0.3333, 0.3565], ["H", 0.1667, 0.6667, 0.3337], ["H", 0.3333, 0.0, 0.3337], ["H", 0.1667, 0.1667, 0.3337], ["H", 0.3333, 0.5, 0.3337], ["H", 0.5, 0.8333, 0.3337], ["H", 0.5, 0.3333, 0.3337], ["H", 0.6667, 0.6667, 0.3337], ["H", 0.8333, 0.0, 0.3337], ["H", 0.6667, 0.1667, 0.3337], ["H", 0.8333, 0.5, 0.3337], ["H", 0.0, 0.8333, 0.3337], ["H", 0.0, 0.3333, 0.3337], ["Si", 0.0059, 0.5032, 0.0006], ["Si", 0.1616, 0.8308, 0.0008], ["Si", 0.9994, 0.9919, 0.9984], ["Si", 0.1691, 0.332, 0.0012], ["Si", 0.3281, 0.6642, 0.001], ["Si", 0.3302, 0.1719, 0.9988], ["Si", 0.5057, 0.5042, 0.0001], ["Si", 0.6636, 0.8331, 0.9994], ["Si", 0.4988, 0.9975, 0.0011], ["Si", 0.6697, 0.3298, 0.9997], ["Si", 0.8265, 0.6624, 0.0003], ["Si", 0.8332, 0.1697, 0.0002], ["C", 0.1664, 0.669, 0.0148], ["C", 0.332, 0.0024, 0.0113], ["C", 0.1633, 0.1626, 0.0138], ["C", 0.3356, 0.5002, 0.0132], ["C", 0.4959, 0.8307, 0.0142], ["C", 0.5021, 0.3332, 0.012], ["C", 0.6666, 0.6696, 0.0145], ["C", 0.8352, 0.0011, 0.0115], ["C", 0.6647, 0.1636, 0.0142], ["C", 0.8345, 0.4986, 0.0127], ["C", 0.9954, 0.8283, 0.0138], ["C", 0.0022, 0.3343, 0.0134], ["Si", 0.1664, 0.6672, 0.0543], ["Si", 0.3332, 0.0008, 0.0532], ["Si", 0.1655, 0.1653, 0.0537], ["Si", 0.3343, 0.5004, 0.0537], ["Si", 0.4991, 0.8324, 0.054], ["Si", 0.5003, 0.333, 0.0532], ["Si", 0.6666, 0.6677, 0.054], ["Si", 0.8342, 0.0003, 0.0529], ["Si", 0.6661, 0.1659, 0.054], ["Si", 0.8337, 0.4999, 0.0534], ["Si", 0.9986, 0.8322, 0.0538], ["Si", 0.0004, 0.3333, 0.0537], ["C", 0.1667, 0.5, 0.0671], ["C", 0.3333, 0.8333, 0.0671], ["C", 0.1667, 1.0, 0.0671], ["C", 0.3333, 0.3333, 0.0671], ["C", 0.5, 0.6667, 0.0671], ["C", 0.5, 0.1667, 0.0671], ["C", 0.6667, 0.5, 0.0671], ["C", 0.8333, 0.8333, 0.0671], ["C", 0.6667, 1.0, 0.0671], ["C", 0.8333, 0.3333, 0.0671], ["C", 0.0, 0.6667, 0.0671], ["C", 0.0, 0.1667, 0.0671], ["Si", 0.1667, 0.5, 0.1075], ["Si", 0.3333, 0.8333, 0.1075], ["Si", 0.1667, 1.0, 0.1075], ["Si", 0.3333, 0.3333, 0.1075], ["Si", 0.5, 0.6667, 0.1075], ["Si", 0.5, 0.1667, 0.1075], ["Si", 0.6667, 0.5, 0.1075], ["Si", 0.8333, 0.8333, 0.1075], ["Si", 0.6667, 1.0, 0.1075], ["Si", 0.8333, 0.3333, 0.1075], ["Si", 0.0, 0.6667, 0.1075], ["Si", 0.0, 0.1667, 0.1075], ["C", 0.1667, 0.6667, 0.121], ["C", 0.3333, 0.0, 0.121], ["C", 0.1667, 0.1667, 0.121], ["C", 0.3333, 0.5, 0.121], ["C", 0.5, 0.8333, 0.121], ["C", 0.5, 0.3333, 0.121], ["C", 0.6667, 0.6667, 0.121], ["C", 0.8333, 0.0, 0.121], ["C", 0.6667, 0.1667, 0.121], ["C", 0.8333, 0.5, 0.121], ["C", 0.0, 0.8333, 0.121], ["C", 0.0, 0.3333, 0.121], ["Si", 0.1667, 0.6667, 0.1613], ["Si", 0.3333, 0.0, 0.1613], ["Si", 0.1667, 0.1667, 0.1613], ["Si", 0.3333, 0.5, 0.1613], ["Si", 0.5, 0.8333, 0.1613], ["Si", 0.5, 0.3333, 0.1613], ["Si", 0.6667, 0.6667, 0.1613], ["Si", 0.8333, 0.0, 0.1613], ["Si", 0.6667, 0.1667, 0.1613], ["Si", 0.8333, 0.5, 0.1613], ["Si", 0.0, 0.8333, 0.1613], ["Si", 0.0, 0.3333, 0.1613], ["C", 1.0, 0.5, 0.1746], ["C", 0.1667, 0.8333, 0.1746], ["C", 0.0, 0.0, 0.1746], ["C", 0.1667, 0.3333, 0.1746], ["C", 0.3333, 0.6667, 0.1746], ["C", 0.3333, 0.1667, 0.1746], ["C", 0.5, 0.5, 0.1746], ["C", 0.6667, 0.8333, 0.1746], ["C", 0.5, 1.0, 0.1746], ["C", 0.6667, 0.3333, 0.1746], ["C", 0.8333, 0.6667, 0.1746], ["C", 0.8333, 0.1667, 0.1746], ["Si", 1.0, 0.5, 0.215], ["Si", 0.1667, 0.8333, 0.215], ["Si", 0.0, 0.0, 0.215], ["Si", 0.1667, 0.3333, 0.215], ["Si", 0.3333, 0.6667, 0.215], ["Si", 0.3333, 0.1667, 0.215], ["Si", 0.5, 0.5, 0.215], ["Si", 0.6667, 0.8333, 0.215], ["Si", 0.5, 1.0, 0.215], ["Si", 0.6667, 0.3333, 0.215], ["Si", 0.8333, 0.6667, 0.215], ["Si", 0.8333, 0.1667, 0.215], ["C", 0.1667, 0.6667, 0.2285], ["C", 0.3333, 0.0, 0.2285], ["C", 0.1667, 0.1667, 0.2285], ["C", 0.3333, 0.5, 0.2285], ["C", 0.5, 0.8333, 0.2285], ["C", 0.5, 0.3333, 0.2285], ["C", 0.6667, 0.6667, 0.2285], ["C", 0.8333, 0.0, 0.2285], ["C", 0.6667, 0.1667, 0.2285], ["C", 0.8333, 0.5, 0.2285], ["C", 0.0, 0.8333, 0.2285], ["C", 0.0, 0.3333, 0.2285], ["H", 0.1667, 0.6667, 0.2513], ["H", 0.3333, 0.0, 0.2513], ["H", 0.1667, 0.1667, 0.2513], ["H", 0.3333, 0.5, 0.2513], ["H", 0.5, 0.8333, 0.2513], ["H", 0.5, 0.3333, 0.2513], ["H", 0.6667, 0.6667, 0.2513], ["H", 0.8333, 0.0, 0.2513], ["H", 0.6667, 0.1667, 0.2513], ["H", 0.8333, 0.5, 0.2513], ["H", 0.0, 0.8333, 0.2513], ["H", 0.0, 0.3333, 0.2513], ["N", 0.0709, 0.7979, 0.8665], ["O", 0.5054, 0.855, 0.7741], ["B", 0.2144, 0.2301, 0.9527], ["O", 0.0969, 0.684, 0.7143], ["B", 0.0189, 0.7975, 0.8963], ["B", 0.0621, 0.5515, 0.7991], ["O", 0.0864, 0.8717, 0.9203], ["O", 0.3511, 0.184, 0.6214], ["O", 0.0257, 0.2723, 0.862], ["O", 0.3233, 0.4404, 0.8934], ["B", 0.3817, 0.6682, 0.6825], ["B", 0.7216, 0.6393, 0.8984], ["B", 0.7937, 0.8315, 0.7451], ["O", 0.6856, 0.1917, 0.6616], ["O", 0.5346, 0.5203, 0.9657], ["B", 0.8141, 0.5098, 0.8169], ["O", 0.3134, 0.5168, 0.8464], ["B", 0.2813, 0.7068, 0.9068], ["B", 0.5463, 0.3356, 0.819], ["B", 0.3793, 0.9738, 0.898], ["N", 0.6822, 0.3875, 0.8046], ["B", 0.3016, 0.2444, 0.8029], ["O", 0.6273, 0.5911, 0.8755], ["B", 0.9545, 0.591, 0.7123], ["B", 0.4659, 0.9869, 0.7223], ["B", 0.89, 0.0327, 0.8924], ["O", 0.5927, 0.451, 0.7632], ["B", 0.5832, 0.3666, 0.6829], ["N", 0.4764, 0.9585, 0.619], ["O", 0.127, 0.1645, 0.9291], ["O", 0.4695, 0.7249, 0.7054], ["O", 0.8873, 0.4444, 0.717], ["B", 0.0756, 0.8797, 0.9497], ["B", 0.6656, 0.6031, 0.9518], ["O", 0.0345, 0.5156, 0.9658], ["O", 0.1262, 0.3041, 0.6972], ["O", 0.2192, 0.2804, 0.7926], ["O", 0.7517, 0.7049, 0.7599], ["B", 0.8911, 0.2308, 0.8729], ["O", 0.5911, 0.9365, 0.6619], ["O", 0.8368, 0.3226, 0.874], ["O", 0.2979, 0.6537, 0.9663], ["O", 0.8576, 0.6403, 0.7053], ["B", 0.6317, 0.5791, 0.7506], ["O", 0.1078, 0.5496, 0.7721], ["O", 0.994, 0.0413, 0.874], ["B", 0.4154, 0.7259, 0.7871], ["B", 0.8091, 0.5821, 0.6788], ["B", 0.0901, 0.1687, 0.6882], ["O", 0.2092, 0.8596, 0.6199], ["B", 0.5061, 0.2382, 0.9012], ["B", 0.3215, 0.3169, 0.8844], ["O", 0.3554, 0.6056, 0.7699], ["O", 0.7973, 0.6496, 0.9656], ["B", 0.0946, 0.161, 0.6333], ["B", 0.1664, 0.5943, 0.9521], ["O", 0.5773, 0.0572, 0.7034], ["B", 0.5773, 0.9095, 0.9595], ["O", 0.3395, 0.6436, 0.6188], ["B", 0.4806, 0.9699, 0.7748], ["O", 0.1186, 0.1472, 0.6611], ["O", 0.4142, 0.594, 0.6627], ["N", 0.4041, 0.2069, 0.811], ["B", 0.574, 0.7126, 0.719], ["O", 0.6817, 0.3113, 0.6196], ["O", 0.8831, 0.9802, 0.9193], ["O", 0.5394, 0.4134, 0.8414], ["O", 0.4428, 0.0044, 0.8002], ["O", 0.5123, 0.9841, 0.965], ["B", 0.7624, 0.3197, 0.8982], ["O", 0.6669, 0.5014, 0.6712], ["O", 0.4905, 0.0391, 0.7499], ["O", 0.479, 0.1035, 0.9098], ["O", 0.1836, 0.3252, 0.9664], ["O", 0.1473, 0.2944, 0.6199], ["O", 0.647, 0.3417, 0.8957], ["O", 0.4572, 0.2723, 0.6688], ["O", 0.7032, 0.8357, 0.7246], ["O", 0.6901, 0.3196, 0.9648], ["B", 0.4077, 0.5825, 0.634], ["O", 0.3593, 0.0266, 0.6557], ["O", 0.9393, 0.5581, 0.802], ["B", 0.9901, 0.0714, 0.7337], ["O", 0.9151, 0.5873, 0.6614], ["O", 0.8099, 0.2968, 0.9235], ["O", 0.2323, 0.9521, 0.8261], ["N", 0.806, 0.5825, 0.8426], ["O", 0.5475, 0.5808, 0.7288], ["O", 0.6583, 0.6264, 0.9239], ["O", 0.8081, 0.1761, 0.6201], ["B", 0.6588, 0.5305, 0.8531], ["B", 0.2073, 0.9055, 0.8541], ["B", 0.2164, 0.5334, 0.7603], ["O", 0.9189, 0.9543, 0.7513], ["B", 0.3436, 0.9423, 0.6322], ["O", 0.8261, 0.193, 0.9656], ["O", 0.8493, 0.6505, 0.6189], ["O", 0.2667, 0.6914, 0.6807], ["B", 0.3192, 0.537, 0.875], ["N", 0.8693, 0.6923, 0.8914], ["O", 0.0152, 0.0316, 0.619], ["B", 0.3594, 0.0519, 0.8126], ["O", 0.401, 0.2718, 0.899], ["O", 0.3266, 0.9777, 0.8717], ["O", 0.6249, 0.3328, 0.7085], ["O", 0.2273, 0.2292, 0.8635], ["B", 0.5731, 0.9176, 0.6331], ["O", 0.168, 0.6086, 0.9234], ["O", 0.4766, 0.5182, 0.6204], ["B", 0.2328, 0.7533, 0.7033], ["B", 0.3911, 0.1658, 0.6491], ["B", 0.112, 0.3243, 0.7258], ["B", 0.7427, 0.3696, 0.7255], ["B", 0.9155, 0.6867, 0.8621], ["O", 0.3096, 0.1902, 0.9639], ["O", 0.8097, 0.0956, 0.8853], ["O", 0.1427, 0.823, 0.9659], ["B", 0.917, 0.5862, 0.6326], ["O", 0.9879, 0.5248, 0.6192], ["O", 0.645, 0.8581, 0.6192], ["O", 0.3842, 0.714, 0.8152], ["O", 0.1912, 0.46, 0.7355], ["O", 0.7277, 0.337, 0.7544], ["B", 0.7258, 0.2255, 0.6336], ["O", 0.1335, 0.5435, 0.8228], ["O", 0.0283, 0.2075, 0.7431], ["B", 0.2758, 0.5897, 0.8277], ["O", 0.3289, 0.8807, 0.7159], ["N", 0.0116, 0.9622, 0.9617], ["O", 0.0277, 0.0526, 0.7065], ["O", 0.3274, 0.6632, 0.8841], ["B", 0.7736, 0.2712, 0.9514], ["B", 0.0028, 0.0377, 0.9361], ["B", 0.6141, 0.0597, 0.6757], ["O", 0.3467, 0.8514, 0.9128], ["B", 0.0835, 0.1825, 0.865], ["B", 0.6691, 0.3879, 0.7734], ["N", 0.6451, 0.8381, 0.9633]]}, "definitions": "The barrier for holes is the channel's valence edge less the insulator's, and that for electrons is the insulator's conduction edge less the channel's. By our own rule, the glass's valence edge passes over one filled level for every 20 anions, which in oxides usually puts it 0.2 to 0.7 eV under the highest, and with nitrogen can put it further. Its conduction edge passes over up to as many empty levels that are spread over fewer than ten atoms.", "run_times": ["r²SCAN and HSE06 on the channel's crystal (8 atoms): 8 s on 16 vCPUs (Intel Xeon).", "melt, quench and vibrations of the glass with PET-MAD, 6 runs (136 atoms): 3,116 to 3,662 s each on 4 vCPUs (AMD EPYC).", "r²SCAN relaxation of the glass in the DFT code, 6 runs (136 atoms): 267 to 614 s each on 16 vCPUs (AMD EPYC).", "levels of the glass in the DFT code, once with HSE06 and twice with dielectric-dependent PBE0, 6 runs (136 atoms): 263 to 459 s each on 16 vCPUs (AMD EPYC, Intel Xeon).", "melt and quench of the insulator on the channel with PET-MAD, 10 runs (306 atoms): 1,267 to 2,378 s each on 16 vCPUs (AMD EPYC).", "r²SCAN relaxation of the stack in the DFT code, 10 runs (402 atoms): 190 to 589 s each on 16 vCPUs (AMD EPYC, Intel Xeon)."]}